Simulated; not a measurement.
{"formula": "Rb2EuCl4", "space_group": "I4/mmm", "property": "magnetic ground state among collinear orders", "method": {"name": "r²SCAN+rVV10", "program": "dft", "known_error": "On compounds whose moments are Eu's in our tests, it told rightly whether a magnet has a net moment or is an antiferromagnet in 40 of 65, gave a net moment to 25 of the 51 antiferromagnets, and gave moments to all 6 that have no magnetic order. Its competing phases and elements may have used any of our builds. Put on one zero, their energies agreed within 0.13 meV per atom in nine of ten, but about one magnetic run in fifty ended in another state."}, "notes": ["The moments are spins alone, and a site's is that within a sphere whose radius is about 0.4 of its atom's shortest bond.", "r²SCAN can make the volume of a compound of divalent Eu 5% too small.", "r²SCAN puts europium's filled 4f states too high, so the real gap may be much wider than r²SCAN's."], "caution": "Some of these results are doubtful; see the notes after them.", "values": {"magnetic_order": "ferromagnetic", "kind_of_order_is_decided_in_this_method": false, "net_moment_μB_per_formula_unit": 7.0, "magnetisation_T": 0.33, "site_moments_μB": {"Eu": 6.82}, "list_of_orders": [{"order": "parallel spins", "energy_meV_per_magnetic_atom": 0}, {"order": "spins opposed in none of the Eu–Eu pairs at 5.51 Å and all at 9.13 Å", "energy_meV_per_magnetic_atom": 0.0}, {"order": "spins opposed in half of the Eu–Eu pairs at 5.51 Å and half at 9.13 Å", "energy_meV_per_magnetic_atom": 1.9}, {"order": "spins opposed in all of the Eu–Eu pairs at 5.51 Å and half at 9.13 Å", "energy_meV_per_magnetic_atom": 3.6}]}, "structure": {"cell": {"a": 5.51, "c": 16.507}, "sites": [["Rb", "4e", 0, 0, 0.3609], ["Eu", "2a", 0, 0, 0], ["Cl", "4c", 0, 0.5, 0], ["Cl", "4e", 0, 0, 0.17]], "relaxed_in": "r²SCAN+rVV10", "starting_structure": "a calculated one from the Open Quantum Materials Database"}, "ground_state": {"method": "r²SCAN+rVV10", "program": "dft", "energy_above_hull_meV_per_atom": 81}, "notes_on_the_results": {"notes": ["By their coarse meshes of k-points, the list's energies can be several meV off.", "The magnetic order is undecided, since the lowest states are too close to rank with confidence. One of them has opposed spins and no net moment, and the values are for another. The pairs that Cl bridges at over 140° are Eu–Cl–Eu at 5.51 Å (180°).", "This is the lowest state found from four collinear starts. The list's distances and energies, per Eu, are from rougher runs with fewer k-points, on the structure relaxed from parallel spins. With the full k-points, and relaxed only where that promised a gain, the best other state lies within 0.1 meV per Eu of it. In the rougher runs, an opposed order at +3.6 meV per Eu has a gap in r²SCAN+rVV10 that is 0.06 eV wider than parallel spins'."]}}